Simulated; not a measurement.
{"material": "amorphous SiO₂/largely crystalline HfO₂ with an oxide layer of 50% Lu and 50% Y", "family": "dipole layers between amorphous silica and largely crystalline hafnia", "design": {"dopant": "Lu", "codopant": "Y", "share": 50}, "added_cations_1e14_per_cm2": {"Lu": 3.63, "Y": 3.63}, "method": "Learned potentials made this structure. NEP89 quenched the two films, and PET-MAD relaxed them, and then, with every mass set to 25 u, melted the middle of the stack at 5000 K, held it at 3200 K for 4.5 ps, cooled it to 1400 K in 9 ps and then to 100 K, and relaxed it. r²SCAN at 500 eV (PAW, Γ point, dipole correction) then relaxed it for up to 12 steps, towards 0.12 eV/Å. Atoms tagged 0 stayed where the potentials put them, and those tagged 2 moved as one body. The undoped stacks' and crystalline oxides' values were calculated beforehand in the DFT code, with the same PAW files. A threshold shift is the vacuum step of a blank, which is the same stack with a layer of HfO₂, less this stack's.", "check_against_measurements": "This method missed its check: for six elements, differences between mean shifts were 0.32 V off, where 0.25 was allowed and predicting no change gives 0.44. That supports a large change's direction, and not its size. The other quantities are unchecked. No measured shift was compared for Lu. Measured with Y alone, in other stacks: −0.14 V for 0.1 nm of its oxide, and −0.22 V for 0.7 nm (Zheng et al., IEEE Transactions on Electron Devices, 2022).", "limits": "There is no silicon channel, gate metal or fixed charge, and the layer was put at the interface by hand. The potentials have no explicit long-range electrostatics. PET-MAD's energies favour large dipoles more than r²SCAN's do, so it probably exaggerates differences between layers. The slab's free faces can set its gap. The melt's height is fixed by an assumed volume for each oxide, which the added thickness mostly repeats.", "note": "This is one small glass. Its step scatters from glass to glass by 0.6 to 1.2 V, depending on the layer, so only the mean of many is a prediction. A state's shares are as the DFT code divides it among the atoms, and another division would give other shares.", "zero_of_the_shifts": "The blank only adds HfO₂ to HfO₂, which should shift nothing, yet its vacuum step lies 0.26 ± 0.05 V from that of the stack with no layer, for an unknown cause. So the zero of these shifts is unsure by about that much, and those from the blank were mostly more negative than the measured ones.", "threshold_shift_of_all_cells_V": {"mean": -0.373, "standard_error": 0.077, "cells": 128, "mean_from_the_stack_with_no_layer": -0.108}, "r2SCAN": {"vacuum_step_hafnia_less_silica_eV": -2.303, "slab_gap_eV": 3.337, "highest_filled_state_shares": {"Si": 0.03, "O": 0.92, "Hf": 0.0, "Lu": 0.05, "Y": 0.01}, "lowest_empty_state_shares": {"Si": 0.0, "O": 0.4, "Hf": 0.6, "Lu": 0.0, "Y": 0.0}, "threshold_shift_V": 0.795, "largest_force_left_eV_per_angstrom": 0.1, "dopants": {"Lu": {"effective_coordination_number": 4.67, "oxygen_bond_angstrom": 2.171, "share_of_its_oxygens_on_Si": 0.56, "share_of_its_oxygens_on_Hf": 0.39}, "Y": {"effective_coordination_number": 5.13, "oxygen_bond_angstrom": 2.277, "share_of_its_oxygens_on_Si": 0.4, "share_of_its_oxygens_on_Hf": 0.6}}, "Si_O_Si_bridges": 40, "oxygens_on_one_Si": 16, "O_O_bonds": 0}, "structure_from_the_learned_potentials": {"cell_angstrom": [10.5, 10.5, 29.0], "elements": "Si O O O O O O Si O Si O O Si O Si Si O O O O O O O Si O Si Si Si O Si O O Si O Si O O O Si Si O O O O O O Si Si O O O O O O Si Si O O O O O Si Si O O O O Si O Si O Si O Hf Hf O Hf Hf Hf O O Hf Hf O O Hf Hf O Hf O O O O O O O Hf O Hf Hf O O O Hf O O O O O O Hf O O Hf O O O Hf O O O Hf O O O Hf O Hf O O O O O O O Hf Hf O Hf Hf O O O O Lu O O O Lu O O Y Lu O O O O Lu Y Y Y O O O", "tags": "00010101010100010110011010101001110000010110100111100011001011001011111012222121222122121121212221111221221122111111122222211221112121211221211111111111111111111111", "positions_angstrom": [[4.192, 7.309, 6.133], [10.113, 2.678, 6.809], [5.676, 0.878, 5.011], [9.152, 6.312, 15.531], [7.445, 2.252, 6.516], [4.482, 6.978, 12.066], [2.158, 2.069, 6.287], [5.304, 8.366, 11.759], [2.629, 6.923, 5.905], [4.174, 2.995, 11.756], [1.363, 6.406, 8.233], [4.499, 9.457, 12.668], [7.486, 5.762, 8.467], [6.693, 7.176, 8.354], [5.198, 10.013, 5.83], [8.372, 0.292, 9.655], [8.448, 8.192, 6.266], [7.417, 5.044, 9.936], [0.113, 7.023, 10.547], [10.499, 6.681, 5.866], [5.989, 3.708, 5.143], [3.27, 2.974, 10.41], [0.956, 9.126, 9.207], [3.377, 1.341, 7.083], [10.148, 3.868, 14.873], [1.363, 6.176, 6.605], [9.583, 2.521, 15.623], [5.959, 2.256, 5.893], [6.778, 8.338, 12.385], [1.162, 3.162, 6.969], [6.44, 9.789, 6.851], [7.391, 2.718, 11.482], [1.202, 7.484, 9.455], [9.602, 10.487, 10.729], [8.837, 1.728, 7.113], [5.156, 6.067, 5.773], [8.263, 9.516, 8.669], [6.666, 4.734, 7.513], [5.213, 7.354, 8.971], [10.407, 5.43, 14.933], [4.788, 8.552, 5.226], [0.743, 9.002, 16.517], [4.622, 5.98, 9.634], [4.737, 2.256, 6.993], [7.057, 0.388, 10.545], [1.644, 3.34, 8.524], [6.424, 5.077, 5.919], [6.631, 1.299, 11.834], [6.946, 0.558, 13.217], [9.212, 1.387, 14.594], [0.025, 6.104, 13.48], [8.926, 6.031, 7.784], [8.643, 1.626, 8.721], [3.774, 10.405, 6.499], [2.469, 5.776, 16.897], [6.916, 4.281, 11.339], [4.245, 7.67, 7.73], [7.83, 5.786, 5.418], [5.276, 8.503, 10.12], [1.404, 4.589, 6.282], [1.242, 5.746, 15.869], [0.72, 10.133, 10.482], [8.938, 6.659, 6.273], [8.978, 0.225, 6.501], [2.52, 5.372, 11.653], [2.813, 1.052, 8.58], [2.631, 7.47, 10.291], [2.21, 2.19, 9.543], [1.274, 1.197, 10.457], [3.625, 6.22, 10.902], [5.023, 1.56, 11.686], [8.029, 9.513, 7.059], [4.566, 8.23, 16.475], [9.555, 1.647, 23.563], [4.307, 9.48, 22.462], [0.808, 8.041, 23.986], [6.056, 1.645, 23.563], [7.809, 3.515, 18.273], [9.555, 6.896, 23.562], [4.276, 9.755, 20.311], [2.557, 8.364, 22.169], [7.805, 9.483, 22.465], [2.556, 6.893, 23.559], [4.29, 4.562, 20.23], [0.803, 5.601, 23.928], [0.806, 4.23, 22.46], [0.788, 8.548, 18.554], [7.801, 5.603, 23.935], [2.595, 0.653, 19.817], [0.887, 9.711, 20.302], [7.807, 2.795, 23.989], [0.83, 7.046, 19.974], [6.056, 3.116, 22.174], [9.063, 2.203, 19.111], [7.807, 8.045, 23.989], [4.305, 8.042, 23.988], [7.805, 4.233, 22.463], [9.554, 4.686, 18.298], [7.795, 8.706, 18.615], [5.89, 0.636, 19.92], [4.227, 1.791, 20.138], [2.556, 3.113, 22.168], [4.304, 2.792, 23.987], [4.334, 8.562, 18.478], [7.801, 0.354, 23.937], [9.544, 0.394, 21.978], [7.825, 7.147, 20.057], [2.599, 9.705, 18.291], [0.808, 2.792, 23.987], [2.552, 0.389, 21.977], [2.493, 5.83, 19.895], [7.779, 10.07, 20.277], [2.419, 7.072, 17.928], [5.609, 6.578, 16.385], [3.904, 5.502, 16.231], [5.953, 9.821, 18.423], [0.303, 2.055, 16.64], [0.807, 9.48, 22.461], [9.555, 8.368, 22.174], [6.051, 0.393, 21.977], [0.803, 0.351, 23.93], [4.306, 4.231, 22.46], [2.553, 5.639, 21.976], [6.097, 4.819, 18.012], [7.76, 8.969, 16.594], [6.056, 6.894, 23.562], [6.05, 5.642, 21.976], [6.089, 5.922, 19.828], [6.315, 2.154, 18.675], [2.645, 1.848, 18.055], [4.306, 0.351, 23.933], [9.538, 7.415, 18.129], [6.057, 8.366, 22.174], [0.913, 1.726, 20.057], [9.544, 5.643, 21.976], [9.465, 8.262, 15.979], [9.543, 5.953, 19.808], [9.556, 3.118, 22.174], [2.556, 1.644, 23.56], [9.717, 0.6, 19.962], [4.306, 5.6, 23.932], [9.612, 9.847, 18.445], [7.711, 4.564, 20.24], [0.848, 4.54, 20.327], [3.136, 0.604, 13.151], [7.525, 5.099, 12.54], [1.312, 0.431, 14.183], [8.265, 3.009, 16.456], [0.653, 3.144, 18.493], [2.369, 4.62, 18.107], [9.352, 8.746, 14.066], [4.349, 3.213, 18.466], [1.312, 7.059, 12.198], [6.182, 7.31, 18.23], [3.29, 2.72, 13.044], [3.982, 0.278, 15.063], [4.231, 7.047, 19.842], [9.956, 0.077, 13.253], [8.1, 6.9, 13.318], [5.837, 9.593, 14.499], [2.013, 0.441, 16.214], [5.266, 4.187, 11.527], [6.485, 7.191, 14.81], [1.172, 9.483, 11.892]]}, "structure_after_r2SCAN": {"cell_angstrom": [10.5, 10.5, 29.0], "elements": "Si O O O O O O Si O Si O O Si O Si Si O O O O O O O Si O Si Si Si O Si O O Si O Si O O O Si Si O O O O O O Si Si O O O O O O Si Si O O O O O Si Si O O O O Si O Si O Si O Hf Hf O Hf Hf Hf O O Hf Hf O O Hf Hf O Hf O O O O O O O Hf O Hf Hf O O O Hf O O O O O O Hf O O Hf O O O Hf O O O Hf O O O Hf O Hf O O O O O O O Hf Hf O Hf Hf O O O O Lu O O O Lu O O Y Lu O O O O Lu Y Y Y O O O", "tags": "00010101010100010110011010101001110000010110100111100011001011001011111012222121222122121121212221111221221122111111122222211221112121211221211111111111111111111111", "positions_angstrom": [[4.192, 7.309, 6.133], [10.113, 2.678, 6.809], [5.676, 0.878, 5.011], [9.17, 6.739, 15.592], [7.445, 2.252, 6.516], [4.508, 7.143, 12.064], [2.158, 2.069, 6.287], [5.351, 8.506, 11.692], [2.629, 6.923, 5.905], [4.238, 3.096, 11.724], [1.363, 6.406, 8.233], [4.587, 9.63, 12.601], [7.486, 5.762, 8.467], [6.693, 7.176, 8.354], [5.198, 10.013, 5.83], [8.407, 0.296, 9.644], [8.448, 8.192, 6.266], [7.451, 5.087, 9.944], [0.153, 7.128, 10.543], [10.499, 6.681, 5.866], [5.989, 3.708, 5.143], [3.398, 3.028, 10.329], [1.016, 9.186, 9.198], [3.377, 1.341, 7.083], [10.314, 4.313, 15.019], [1.363, 6.176, 6.605], [9.615, 2.967, 15.655], [5.959, 2.256, 5.893], [6.864, 8.47, 12.192], [1.162, 3.162, 6.969], [6.44, 9.789, 6.851], [7.491, 2.86, 11.525], [1.236, 7.528, 9.425], [9.674, 10.539, 10.697], [8.837, 1.728, 7.113], [5.156, 6.067, 5.773], [8.263, 9.516, 8.669], [6.666, 4.734, 7.513], [5.213, 7.354, 8.971], [10.434, 5.889, 14.998], [4.788, 8.552, 5.226], [0.722, 9.562, 16.47], [4.658, 5.998, 9.685], [4.737, 2.256, 6.993], [7.121, 0.482, 10.561], [1.644, 3.34, 8.524], [6.424, 5.077, 5.919], [6.733, 1.439, 11.821], [7.159, 0.714, 13.191], [9.243, 1.876, 14.585], [-0.03, 6.455, 13.497], [8.926, 6.031, 7.784], [8.643, 1.626, 8.721], [3.774, 10.405, 6.499], [2.51, 6.418, 16.873], [6.982, 4.417, 11.386], [4.245, 7.67, 7.73], [7.83, 5.786, 5.418], [5.254, 8.573, 10.053], [1.404, 4.589, 6.282], [1.288, 6.361, 15.836], [0.797, 10.181, 10.485], [8.938, 6.659, 6.273], [8.978, 0.225, 6.501], [2.578, 5.49, 11.737], [2.813, 1.052, 8.58], [2.671, 7.51, 10.243], [2.279, 2.231, 9.539], [1.383, 1.246, 10.521], [3.666, 6.312, 10.938], [5.128, 1.686, 11.72], [8.029, 9.513, 7.059], [4.66, 8.808, 16.435], [9.599, 2.434, 23.516], [4.352, 10.267, 22.415], [0.853, 8.828, 23.94], [6.1, 2.432, 23.517], [7.866, 4.193, 18.205], [9.599, 7.683, 23.515], [4.322, 10.48, 20.249], [2.601, 9.15, 22.123], [7.849, 10.27, 22.418], [2.601, 7.68, 23.512], [4.348, 5.296, 20.192], [0.847, 6.387, 23.882], [0.85, 5.016, 22.414], [0.815, 9.238, 18.508], [7.845, 6.39, 23.888], [2.646, 1.36, 19.726], [0.94, 10.438, 20.252], [7.851, 3.582, 23.942], [0.879, 7.766, 19.94], [6.101, 3.902, 22.127], [9.098, 2.922, 19.113], [7.852, 8.831, 23.943], [4.35, 8.828, 23.941], [7.849, 5.02, 22.416], [9.604, 5.36, 18.231], [7.837, 9.392, 18.576], [5.936, 1.346, 19.86], [4.266, 2.508, 20.083], [2.6, 3.9, 22.121], [4.348, 3.579, 23.941], [4.39, 9.249, 18.403], [7.846, 1.14, 23.891], [9.588, 1.181, 21.931], [7.874, 7.869, 20.039], [2.632, 10.363, 18.214], [0.853, 3.578, 23.94], [2.596, 1.176, 21.93], [2.524, 6.545, 19.844], [7.815, 10.8, 20.24], [2.449, 7.727, 17.872], [5.67, 7.118, 16.416], [3.944, 6.102, 16.225], [6.005, 10.523, 18.357], [0.283, 2.464, 16.706], [0.851, 10.266, 22.414], [9.599, 9.154, 22.127], [6.096, 1.179, 21.931], [0.847, 1.137, 23.884], [4.35, 5.017, 22.414], [2.597, 6.426, 21.929], [6.165, 5.514, 17.947], [7.802, 9.506, 16.549], [6.101, 7.68, 23.516], [6.094, 6.429, 21.929], [6.14, 6.634, 19.798], [6.354, 2.876, 18.653], [2.716, 2.517, 17.973], [4.351, 1.137, 23.886], [9.573, 8.06, 18.114], [6.101, 9.153, 22.127], [0.97, 2.432, 19.989], [9.588, 6.43, 21.93], [9.476, 8.722, 15.943], [9.593, 6.641, 19.746], [9.6, 3.904, 22.127], [2.6, 2.431, 23.514], [9.763, 1.304, 19.908], [4.35, 6.386, 23.885], [9.639, 10.512, 18.422], [7.76, 5.295, 20.193], [0.872, 5.265, 20.284], [3.036, 0.702, 12.976], [7.581, 5.314, 12.542], [1.228, 0.761, 14.079], [8.293, 3.525, 16.439], [0.701, 3.797, 18.414], [2.395, 5.284, 18.091], [9.322, 9.117, 14.03], [4.383, 3.915, 18.422], [1.37, 7.233, 12.193], [6.224, 7.993, 18.228], [3.269, 2.816, 12.943], [3.909, 0.538, 14.906], [4.255, 7.77, 19.788], [9.808, 0.479, 13.215], [8.118, 7.168, 13.291], [5.806, 9.922, 14.478], [2.013, 0.95, 16.061], [5.333, 4.294, 11.591], [6.528, 7.638, 14.799], [1.29, 9.56, 11.895]]}, "run_times": ["melt and quench of 2 cells with the learned potential PET-MAD, 64 runs (164 atoms): 2,047 to 5,212 s each on 4 vCPUs (AMD EPYC, Intel Xeon).", "r²SCAN relaxation, 128 runs (164 atoms): 135 to 1,045 s each on 16 vCPUs (AMD EPYC, Intel Xeon).", "HSE06 single point, 4 runs (164 atoms): 810 to 1,024 s each on 16 vCPUs (Intel Xeon)."]}